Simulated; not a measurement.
{"formula": "GdFeO3", "space_group": "Pnma", "property": "the electronic and static permittivities, Born charges and optical vibrations at Γ", "method": {"name": "the dielectric response, starting from the crystal as relaxed in HSE06+D3", "program": "our DFT code", "run_in": "HSE06+D3", "as_run": ["Our DFT code calculated the response to a field and the vibrations at Γ by perturbation theory in HSE06+D3, for the relaxed crystal, in its magnetic order and averaged over that order's domains. The force constants come from a coarser k-mesh than usual, on which soft polar vibrations come out too soft."], "by_quantity": ["birefringence: HSE06+D3, of the electrons alone, at long wavelengths; in size", "refractive index: HSE06+D3, of the electrons alone, at long wavelengths"], "in_general": "Perturbation theory gives the electronic permittivity and, except in most magnets, the Born charges. Where it can't take the ground state's functional, another stands in. Harmonic vibrations give the ions' part. Against measurements, r²SCAN's electronic permittivity was typically 5% off (HSE06's 2%), at worst 31% high or 66% low, and the top frequency 3%. Across 120 crystals, r²SCAN's static permittivity was typically 4% off below 20, and 21% above. Our DFT code gives the electrons' response and force constants. A repeat uses VASP. Our own scripts take slopes where runs give only forces or Berry phases, impose symmetry and sum rules, find the modes, and apply Gonze and Lee's formulas."}, "notes": ["Our DFT code calculated the response to a field and the vibrations at Γ by perturbation theory in HSE06+D3, for the relaxed crystal, in its magnetic order and averaged over that order's domains. The force constants come from a coarser k-mesh than usual, on which soft polar vibrations come out too soft."], "values": {"electronic_permittivity": 5.12, "static_permittivity": 25.0, "refractive_index": 2.262, "birefringence": 0.04, "lowest_optical_vibration_at_Γ_in_cm⁻¹": 87, "highest_vibration_at_Γ_without_the_longitudinal_shift_in_cm⁻¹": 688, "highest_vibration_at_Γ_with_the_longitudinal_shift_in_cm⁻¹": 688}, "structure": {"cell": {"a": 5.57, "b": 7.608, "c": 5.303}, "sites": [["Gd", "4c", 0.0638, 0.25, 0.4835], ["Fe", "4a", 0, 0, 0], ["O", "4c", 0.4667, 0.25, 0.6022], ["O", "8d", 0.1988, 0.553, 0.6967]], "relaxed_in": "HSE06+D3", "starting_structure": "a measured one from the Crystallography Open Database"}, "notes_on_the_results": {"notes": ["Electronic permittivity ε∞, with the ions held: 5.20 along a, 5.02 along b and 5.13 along c, with a mean of 5.12. Well below the gap and above the vibrations, the mean gives a refractive index of 2.262, and the birefringence is 0.040.", "Born charges in e, as means over directions: Gd +3.96, Fe +4.03, O1 −2.67 (principal values −3.26, −2.78 and −1.98), O2 −2.66 (principal values −3.36, −2.40 and −2.21).", "Static permittivity, with the ions free and the cell held: 23.7 along a, 25.0 along b and 26.3 along c, with a mean of 25.0. Of the 19.9 that the ions add to the mean, 3.24 comes from the vibration at 256 cm⁻¹ (kinetic energy 61% Fe and 37% O), 2.46 from that at 246 cm⁻¹ (52% O and 46% Fe) and 2.14 from that at 314 cm⁻¹ (63% Fe and 33% O). The lowest vibration that adds 0.1 or more is at 165 cm⁻¹ (45% Fe, 31% Gd and 23% O), and adds 1.51. The polar vibrations' mean frequency, weighted by what each adds and taken over inverse squares, is 236 cm⁻¹.", "Optical vibrations at Γ, without the longitudinal shift, run from 87 to 688 cm⁻¹, and number 57. The lowest one's kinetic energy is 85% Gd, and the highest one's 100% O. With the field that a long polar wave brings, the polar vibrations reach 667 cm⁻¹ at most, so the highest frequency is still the 688 of one that isn't polar."]}, "run_times": {"this_calculation": ["Our DFT code, HSE06+D3 DFPT Γ-point phonons with their ground state (20 atoms, 24 k-points, spin-polarised): 78 min on 32 vCPUs (AMD EPYC).", "Our DFT code, HSE06 single point (20 atoms, 24 k-points, spin-polarised): 2.6 min on 16 vCPUs (AMD EPYC).", "Our DFT code, HSE06 DFPT permittivity and Born charges with their ground state (20 atoms, 24 k-points, spin-polarised): 16 min on 32 vCPUs (Intel Xeon).", "Together these used 51 vCPU-hours."]}}